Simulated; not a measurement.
{"formula": "Sn0.75Pt0.25O2", "space_group": "P4_2/mnm", "property": "random alloy", "of": {"alloy": "Sn1-xPtxO2", "x": 0.25}, "method": {"name": "r²SCAN on a special quasirandom cell of 60 atoms, at 0 K and without the entropy of mixing; the gap is HSE06's without spin–orbit coupling, from that cell's highest filled level to its lowest empty one", "program": "The DFT code, and icet 4.0 for the arrangement", "known_error": "In our tests on nine compounds of Pd, Pt or Ir without moments, none an oxide, fluoride or chloride, HSE06 missed the measured gap by 0.3 eV on average, either way."}, "notes": ["The gap is that of one small arrangement, whose outermost levels may lie on a few atoms, so it can differ in a larger cell.", "Spin–orbit coupling is left out, which may narrow the gap.", "The distances are means over each shared site's 6 nearest atoms.", "The formation energy is relative to fcc Pt, grey Sn and O₂ molecules."], "caution": "Some of these results are doubtful; see the notes after them.", "structure": {"cell": {"a": 4.705, "c": 3.197}, "sites": [[{"Sn": 0.75, "Pt": 0.25}, "2a", 0, 0, 0], ["O", "4f", 0.3074, 0.3074, 0]], "relaxed_in": "r²SCAN", "starting_structure": "one between the relaxed SnO2 and PtO2, both begun in the structure of SnO2, which is a calculated one from the Materials Project"}, "values": {"band_gap_eV": 2.71, "mixing_energy_meV_per_atom": 1.9, "interaction_parameter_eV_per_shared_site": 0.03, "formation_energy_eV_per_atom": -1.547, "net_spin_moment_μB_per_atom": 0.0, "density_g_per_cm3": 7.97, "volume_Å3_per_atom": 11.79, "volume_above_vegards_law_percent": 0.1, "mean_nearest_neighbour_distances_Å": {"Sn–O": 2.06, "Pt–O": 2.02}}, "ground_state": {"method": "r²SCAN", "program": "dft", "energy_above_hull_meV_per_atom": 11}, "notes_on_the_results": {"notes": ["By a learned potential, PtO2 would distort in this structure and gain 26 meV per atom. Its energy and volume leave that out, while the alloy's cell was free to distort, so the mixing energy may be too low, and the departure from Vegard's law may be the distortion's.", "Among measured and predicted phases the hull is of SnO2 (P4_2/mnm) and PtO2 (Pnnm), and lies 9 meV per atom below the end members in this structure, from which the mixing energy is taken.", "Neither end member was found to have moments, and the cell was started with parallel spins on Pt. Another cell, which was started without spin, gave a mixing energy of 1.9 meV per atom, at x = 0.25. No other start was tried, so a lower state may exist.", "The cell ended with next to no moment.", "The structure is the supercell's average, in SnO2's symmetry, and the atoms lie up to 0.08 Å from its sites. A learned potential took the relaxation's first steps, and DFT finished it."]}, "run_times": {"this_property": ["r²SCAN single point, 3 runs (6 atoms): from 5 s (72 k-points) to 7 s (504 k-points) on 4 vCPUs (AMD EPYC), summing to 18 s.", "r²SCAN relaxation (6 atoms, 128 k-points, 7 steps): 8 s on 4 vCPUs (AMD EPYC).", "r²SCAN single point with band energies, 2 runs (6 atoms, 175 k-points): 6 s (bands at 3 k-points) and 11 s (bands at 93 k-points) on 4 vCPUs (Intel Xeon).", "r²SCAN+SOC single point with band energies (6 atoms, 72 k-points, bands at 9 k-points): 7 s on 4 vCPUs (AMD EPYC).", "The learned potential PET-MAD, first guess at the structure, which DFT may not use (6 atoms): 12 s on 4 vCPUs (AMD EPYC).", "r²SCAN single point, 12 runs: from 3 s (6 atoms, 300 k-points, spin-polarised, light settings) to 8 s (12 atoms, 160 k-points, spin-polarised, light settings) on 4 vCPUs (AMD EPYC), summing to 52 s.", "r²SCAN single point, 2 runs (60 atoms, 144 k-points): 2.3 to 2.7 min each on 16 vCPUs (AMD EPYC).", "r²SCAN relaxation (6 atoms, 512 k-points, 6 steps): 6 s on 4 vCPUs (AMD EPYC).", "r²SCAN relaxation, 3 runs (60 atoms, 60 k-points, 5 steps): from 1.8 min to 4.2 min (spin-polarised) on 16 vCPUs (AMD EPYC), summing to 9.7 min.", "r²SCAN single point with band energies, 3 runs (6 atoms, 648 k-points): from 4 s (bands at 29 k-points) to 5 s (bands at 301 k-points) on 4 vCPUs (AMD EPYC), summing to 13 s.", "r²SCAN single point with band energies, 3 runs: from 7 s (6 atoms, 648 k-points, bands at 955 k-points) to 1.9 min (60 atoms, 18 k-points, bands at 95 k-points) on 16 vCPUs (AMD EPYC), summing to 3.1 min.", "The learned potential PET-OMat, relaxations of the shaken end members, with the choice of their supercell (60 atoms): 45 s on 4 vCPUs (AMD EPYC).", "icet and the learned potential PET-OMat, search for a special quasirandom structure, and its relaxation to start DFT from (60 atoms): 44 s on 4 vCPUs (AMD EPYC).", "HSE06 single point with band energies (60 atoms, 12 k-points, bands at 2 k-points): 84 s on 32 vCPUs (AMD EPYC).", "Together these used 5.8 vCPU-hours.", "Of these, the runs added for a random alloy's supercell (methods run: r²SCAN, a learned potential, HSE06) used 5.8 vCPU-hours.", "A calculation may also rest on runs that weren't added for it.", "Its runs, timed or not, include those on its pure end members."]}}